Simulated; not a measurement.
{"formula": "Ti4Mo3Rh", "space_group": "Pmmm", "property": "Bader charges", "method": {"name": "r²SCAN, with Bader's analysis of the density", "program": "our DFT code", "known_error": "In our tests on over 100 crystals, our DFT code's and VASP's mean charges of an element differed by 0.01 e in the median, and by about 0.3 e at most, in perchlorates, where our DFT code's match a calculation with all the electrons."}, "notes": ["Sites are numbered by element in the order of the structure's list, and are given only where an element's atoms differ by 0.05 e or more.", "A Bader charge is not an oxidation state: in a salt it's usually smaller, and in an alloy it also counts how the atoms share the space.", "Our own script averages the atoms' charges, and gives any maximum of the density on a bond between two like atoms of a non-metal or metalloid to those atoms.", "Electrons between the atoms, as in an electride, count as an atom's unless the density has a maximum there."], "values": {"mean_charges_e": {"Ti": 1.17, "Mo": -1.02, "Rh": -1.63}, "charges_of_unlike_sites_e": {"Ti1": 1.09, "Ti2": 1.24, "Ti3": 1.17, "Mo1": -1.07, "Mo2": -0.99}, "mean_basin_volumes_Å3": {"Ti": 10.2, "Mo": 20.4, "Rh": 21.1}}, "structure": {"cell": {"a": 3.102, "b": 4.479, "c": 8.857}, "sites": [["Ti", "1a", 0, 0, 0], ["Ti", "1c", 0, 0, 0.5], ["Ti", "2r", 0, 0.5, 0.2533], ["Mo", "1f", 0.5, 0.5, 0], ["Mo", "2s", 0.5, 0, 0.2513], ["Rh", "1h", 0.5, 0.5, 0.5]], "relaxed_in": "r²SCAN", "starting_structure": "a calculated one from the Alexandria database"}, "ground_state": {"method": "r²SCAN", "program": "our DFT code", "energy_above_hull_meV_per_atom": 65, "magnetic_order": "none"}, "run_times": {"this_property": ["Our DFT code, r²SCAN single point with Bader charges (8 atoms, 704 k-points): 32 s on 4 vCPUs (AMD EPYC)."]}}